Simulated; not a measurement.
{"formula": "Ca2VO3", "space_group": "Immm", "property": "phonon spectrum", "method": {"name": "harmonic phonons by finite displacements in r²SCAN+U", "program": "The DFT code for the forces and phonopy 4.13 for the interpolation, with our own scripts for the force constants and sums", "known_error": "In our tests of r²SCAN on magnetic insulators, mostly with a U, the highest optical frequency at Γ, without any longitudinal shift, was typically 1% from the measured one and at worst 35% (17 crystals), and the entropy, which lacks the spins' part, up to 22% too low (4)."}, "notes": ["The force constants are from frozen waves at 9 distinct wavevectors, on a superlattice that is at least 11 Å across.", "Its magnetic state has less symmetry than its space group, as has any distortion that comes with it, which can split modes, and where it makes two kinds of one named point, the softer is listed.", "The LO–TO splitting is from Born charges and ε∞ found by perturbation theory with PBEsol+U, on the crystal as relaxed in PBEsol+U, with a U of 2.4 eV on V, so the longitudinal modes and the highest frequency are less sure than the rest.", "The optical frequencies at Γ are without the shift of the longitudinal modes.", "The sums over the modes are given whether or not the crystal survives to each temperature, and leave out anharmonicity, thermal expansion and the spins' part.", "An instability between the calculated wavevectors could be missed, as could a weak one to a uniform strain.", "The Debye temperature is that of a Debye spectrum with the same mean frequency, and can lie far from the usual one, which rests on the sound waves.", "The dispersion's lines are in the reciprocal axes of the conventional cell, and run from Γ up to the wave that doubles the primitive cell. A point with * is interpolated, which is least sure for the lowest branches, and can make a real mode imaginary. At ζ = 0 the longitudinal modes have their shift for that direction. The moments make some equivalent directions unlike. Each line is only one of those, and its indices don't say which.", "Wavevectors q are in the reciprocal axes of the conventional cell.", "The remaining notes are on the crystal's structure and ground state.", "In our tests on oxides, the gap in r²SCAN with a U missed measured ones by 0.5 eV on average, and was about as often too wide as too narrow.", "r²SCAN+U can choose the wrong magnetic order, or give one to a crystal that really has none."], "caution": "The crystal's structure or ground state is in some doubt; see the notes after the results.", "structure": {"cell": {"a": 3.27, "b": 4.639, "c": 9.769}, "sites": [["Ca", "4i", 0, 0, 0.3341], ["V", "2a", 0, 0, 0], ["O", "2d", 0.5, 0, 0.5], ["O", "4j", 0.5, 0, 0.1542]], "relaxed_in": "r²SCAN+U (U = 1 eV on V)", "starting_structure": "a calculated one from the Alexandria database"}, "values": {"has_imaginary_modes": false, "highest_frequency_cm-1": 566, "optical_frequencies_at_gamma_cm-1": [203, 218, 220, 266, 273, 276, 316, 342, 355, 356, 419, 423, 426, 429, 463], "highest_longitudinal_frequency_at_gamma_cm-1": 566, "frequencies_at_zone_boundary_cm-1": {"q = (0, 0, 1)": [139, 145, 148, 172, 193, 200, 211, 236, 270, 316, 335, 365, 372, 406, 424, 438, 525, 533], "q = (0, 1/2, 1/2)": [154, 159, 163, 164, 198, 206, 251, 272, 332, 339, 355, 361, 377, 394, 412, 481, 502, 527], "q = (1/2, 1/2, 0)": [187, 204, 214, 231, 243, 249, 286, 294, 319, 346, 360, 364, 368, 402, 414, 440, 457, 510], "q = (1/2, 0, 1/2)": [195, 195, 203, 206, 207, 208, 254, 271, 305, 325, 346, 352, 381, 412, 422, 426, 458, 489]}, "dispersion_cm-1": {"(ζ, 0, 0)": {"ζ = 0": [0, 0, 0, 212, 218, 220, 266, 273, 276, 316, 342, 356, 399, 419, 426, 429, 463, 566], "ζ = 1/4*": [103, 121, 181, 217, 243, 249, 250, 267, 269, 290, 337, 362, 394, 423, 426, 427, 443, 555], "ζ = 1/2*": [195, 195, 204, 204, 206, 207, 254, 278, 302, 329, 340, 363, 378, 412, 423, 426, 439, 503], "ζ = 3/4*": [154, 157, 158, 162, 211, 246, 261, 278, 291, 299, 327, 370, 382, 418, 429, 442, 482, 482], "ζ = 1": [139, 145, 148, 172, 193, 200, 211, 236, 270, 316, 335, 365, 372, 406, 424, 438, 525, 533]}, "(0, ζ, 0)": {"ζ = 0": [0, 0, 0, 203, 220, 224, 266, 273, 316, 342, 346, 355, 356, 419, 423, 429, 463, 560], "ζ = 1/4*": [77, 79, 138, 199, 213, 215, 232, 315, 324, 341, 347, 357, 364, 408, 417, 446, 483, 546], "ζ = 1/2*": [139, 140, 168, 184, 199, 202, 245, 315, 316, 339, 345, 361, 373, 394, 412, 487, 502, 523], "ζ = 3/4*": [158, 159, 159, 180, 181, 189, 254, 255, 283, 336, 337, 364, 373, 396, 418, 447, 518, 539], "ζ = 1": [139, 145, 148, 172, 193, 200, 211, 236, 270, 316, 335, 365, 372, 406, 424, 438, 525, 533]}, "(0, 0, ζ)": {"ζ = 0": [0, 0, 0, 203, 218, 220, 273, 276, 281, 316, 342, 355, 419, 423, 426, 429, 445, 558], "ζ = 1/4*": [37, 44, 66, 200, 215, 217, 254, 265, 293, 318, 341, 357, 413, 415, 423, 430, 463, 556], "ζ = 1/2*": [73, 86, 128, 194, 202, 209, 236, 240, 306, 310, 338, 360, 393, 411, 424, 434, 487, 551], "ζ = 3/4*": [109, 124, 176, 182, 185, 197, 210, 236, 289, 314, 336, 364, 378, 407, 424, 437, 510, 543], "ζ = 1": [139, 145, 148, 172, 193, 200, 211, 236, 270, 316, 335, 365, 372, 406, 424, 438, 525, 533]}}, "density_of_states": {"bin_width_cm-1": 40, "percent_of_modes": [0, 1, 1, 4, 11, 15, 8, 10, 11, 11, 13, 6, 5, 3, 0]}, "mean_frequency_cm-1": 315, "mean_frequency_by_element_cm-1": {"Ca": 259, "V": 220, "O": 383}, "debye_temperature_of_the_mean_frequency_K": 603, "widest_gap_cm-1": 0, "zero_point_energy_meV_per_atom": 58.5, "vibrational_free_energy_meV_per_atom": {"50 K": 58, "100 K": 58, "200 K": 50, "298 K": 35, "600 K": -51, "1000 K": -221}, "vibrational_entropy_J_per_K_mol_atoms": {"50 K": 0.4, "100 K": 3.1, "200 K": 11.3, "298 K": 18.8, "600 K": 34.4, "1000 K": 46.7}, "isochoric_heat_capacity_J_per_K_mol_atoms": {"50 K": 1.4, "100 K": 7.3, "200 K": 16.5, "298 K": 20.4, "600 K": 23.7, "1000 K": 24.5}, "isochoric_specific_heat_at_298_K_J_per_g_K": 0.684, "mean_on_site_force_constant_N_per_m": {"Ca": 177, "V": 161, "O": 146}, "rms_displacement_along_one_axis_at_298_K_Å": {"Ca": 0.066, "V": 0.066, "O": 0.073}, "rms_displacement_along_one_axis_at_0_K_Å": {"Ca": 0.043, "V": 0.041, "O": 0.055}, "rms_displacement_by_axis_at_298_K_Å": {"Ca": {"a": 0.065, "b": 0.066, "c": 0.068}, "V": {"a": 0.064, "b": 0.071, "c": 0.062}, "O": {"a": 0.072, "b": 0.075, "c": 0.072}}}, "ground_state": {"method": "r²SCAN+U", "program": "dft", "energy_above_hull_meV_per_atom": 42, "magnetic_order": "antiferromagnetic"}, "notes_on_the_results": {"notes": ["The zone's boundary is listed only where a wave doubles the cell. The softest mode there has 79% of its kinetic energy on Ca and 21% on O, and moves the atoms mostly along b. Ca moves furthest.", "The spectrum has no gap wider than 6 cm⁻¹.", "The forces are those of its calculated antiferromagnetic order at 0 K.", "The remaining notes are on the crystal's structure and ground state.", "The lowest calculated mixture of competing phases rests on the fitted energy of V, with which that metal's compounds are usually off by 0.1 eV for each of its atoms, and seldom by over 0.3. Alloys and other metal-rich compounds of V are left out in r²SCAN+U, and one of them might lower the mixture."]}, "run_times": {"this_property": ["r²SCAN+U single point (12 atoms, 128 k-points, spin-polarised): 24 s on 4 vCPUs (AMD EPYC).", "r²SCAN+U single point, 74 runs (spin-polarised): from 9 s (12 atoms, 128 k-points) to 39 s (24 atoms, 64 k-points) on 16 vCPUs (AMD EPYC), summing to 24 min.", "PBEsol+U single point, 2 runs (12 atoms, spin-polarised): 11 s (4×4×4 k-mesh) and 26 s (256 k-points) on 4 vCPUs (AMD EPYC).", "PBEsol+U relaxation (12 atoms, 4×4×4 k-mesh, spin-polarised, 6 steps): 18 s on 4 vCPUs (AMD EPYC).", "PBEsol+U single point with band energies, 2 runs (12 atoms, 256 k-points, spin-polarised): 9 s (bands at 32 k-points) and 17 s (bands at 129 k-points) on 16 vCPUs (AMD EPYC).", "PBEsol+U DFPT permittivity and Born charges with their ground state (12 atoms, 96 k-points, further k-points of its own for the field's response, spin-polarised): 21 s on 16 vCPUs (AMD EPYC).", "phonopy, phonon spectrum and thermal properties from given force constants (6 atoms): 3 s on 4 vCPUs (AMD EPYC).", "phonopy, phonon density of states from given force constants (6 atoms): 2 s on 4 vCPUs (AMD EPYC).", "phonopy, phonon dispersion from given force constants (6 atoms): 2 s on 4 vCPUs (AMD EPYC).", "Together these used 6.8 vCPU-hours."]}}